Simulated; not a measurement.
{"formula": "ZrS2", "space_group": "P-3m1", "property": "point defect", "of": {"defect": "Hf on Zr's site"}, "method": {"name": "r²SCAN+rVV10 supercell at one k-point, searched from several starting structures in PBEsol, corrected for its size, and set against HSE06's band edges, with the energies of the states that are stable or nearly so from a larger supercell of 108 atoms", "program": "VASP 6.6.1, with our DFT code for the band edges and the permittivity, and pydefect 0.10.1 for the correction", "known_error": "This sort of defect wasn't checked systematically, but donors' levels deeper than 0.1 eV were 0.4 eV from measured ones on average, and anion vacancies' 0.6 eV; formation energies were 0.5 eV off for Schottky and Frenkel pairs, nearly all in halides, and a like calculation of neutral oxygen vacancies was 0.8 eV off; those tests had no larger supercell."}, "notes": ["Charges from +2 to −2 were calculated, in a supercell of 54 atoms whose images lie 11.0 Å apart. There, at one mean-value k-point, away from Γ, VASP relaxed 16 defect structures with PBEsol, and then, with r²SCAN+rVV10, the best at each charge that the defect held. A relaxation stops, often at its first step in the second functional, once it is predicted to gain under 4 meV more in the first or 8 meV in the second, and that gain is counted. One that runs out of steps may have up to 50 meV left. The size correction (after Kumagai and Oba) uses a static permittivity of 6 to 43 by axis.", "Where Hf has a partly filled d or f shell, its levels are less sure, since r²SCAN misplaces such a shell.", "An electron that might trap itself beside it wasn't sought. Only the nearest neighbours are listed, so longer bonds may be left out.", "The remaining notes are on the crystal's structure and ground state.", "The gap in r²SCAN+rVV10 is typically 20 to 30% too narrow, by our tests."], "values": {"host_band_gap_eV": 1.68, "stable_charges": [0], "transition_levels": [], "formation_energy_with_fermi_level_at_valence_band_top_eV": {"+2": 0.96, "0": -0.03}, "formation_energy_with_fermi_level_in_mid_gap_eV": -0.03, "growth_for_these_energies": {"favours_the_defect": "most", "chemical_potentials_from_elements_at_0_K_eV": {"Hf": -2.82, "Zr": -2.79}, "in_equilibrium_with": ["solid HfS₂ from the Materials Project"]}}, "structure": {"cell": {"a": 3.674, "c": 5.862}, "sites": [["Zr", "1a", 0, 0, 0], ["S", "2d", "1/3", "2/3", 0.2461]], "relaxed_in": "r²SCAN+rVV10", "starting_structure": "a calculated one from the Materials Project"}, "ground_state": {"method": "r²SCAN+rVV10", "program": "our DFT code", "energy_above_hull_meV_per_atom": 0, "magnetic_order": "none"}, "notes_on_the_results": {"notes": ["Aligned by the mean electrostatic potential, HSE06's valence-band top lies 0.31 eV below r²SCAN+rVV10's, and its conduction-band bottom 0.20 eV above r²SCAN+rVV10's, whose gap is 1.17 eV with the supercell's settings. Unless it is said below, a deep level stays put while those edges move, so its depth changes by that edge's shift.", "With r²SCAN+rVV10, VASP also relaxed the states that are stable or nearly so in a larger supercell, of 108 atoms whose images lie 14.0 Å apart, and corrected them likewise. That changed their energies by 0.00 eV at 0. The results include those changes, while the structures and any other state's energy are the first cell's. Counting from the valence-band top, the first cell alone gave no level in the gap.", "The defect is neutral at every Fermi level, with no level in the gap. No positive state was found to be stable in the gap (though the crossing (+2/0) lies only 0.49 eV inside the valence band).", "At a charge of 0, it has 6 S at 2.54 Å, where Zr had 6 S at 2.57 Å.", "When neutral it costs about nothing, so it mixes freely with the host."]}, "run_times": {"this_property": ["Our DFT code, r²SCAN single point, 2 runs (3 atoms): 5 s (144 k-points) and 6 s (700 k-points) on 4 vCPUs (AMD EPYC).", "Our DFT code, r²SCAN single point with band energies, 3 runs (3 atoms): from 3 s (144 k-points, bands at 41 k-points) to 6 s (144 k-points, bands at 127 k-points) on 4 vCPUs (AMD EPYC), summing to 13 s.", "Our DFT code, HSE06 single point with band energies (3 atoms, 288 k-points, bands at 3 k-points): 21 s on 16 vCPUs (AMD EPYC).", "Our DFT code, r²SCAN DFPT Γ-point phonons, permittivity and Born charges with their ground state (3 atoms, 288 k-points, 288-point k-mesh for the density and further k-points of its own for the field's response): 17 s on 4 vCPUs (AMD EPYC).", "pydefect, finite-size charge corrections, 18 runs: 2 s each on 4 vCPUs (Intel Xeon), summing to 36 s.", "Its runs, timed or not, include those on the perfect crystal, and any on an element, but not those behind its hull of competing phases."]}}